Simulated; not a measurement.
{"formula": "Sr2GaSiP", "space_group": "P2_1/m", "property": "point defect", "of": {"defect": "Sn on Ga's site"}, "method": {"name": "HSE06 supercell at one k-point, with the atoms held where r²SCAN+rVV10 left them after a search in PBEsol, and corrected for its size", "program": "VASP 6.6.1, with our DFT code for the band gap and the permittivities, and pydefect 0.10.1 for the correction"}, "notes": ["Charges from +1 to −1 were calculated, in a supercell of 50 atoms whose images lie 10.9 Å apart. There, at one mean-value k-point, away from Γ, VASP relaxed ten defect structures with PBEsol, and then, with r²SCAN+rVV10, the best at each charge that the defect held. A relaxation stops, often at its first step in the second functional, once it is predicted to gain under 4 meV more in the first or 8 meV in the second, and that gain is counted. One that runs out of steps may have up to 50 meV left. The size correction (after Kumagai and Oba) uses a static permittivity of 17 to 26 by axis.", "Only the nearest neighbours are listed, so longer bonds may be left out."], "caution": "Some of these results are doubtful; see the notes after them.", "values": {"host_band_gap_eV": 0.44, "stable_charges": [1, 0], "further_charges_may_be_stable": true, "transition_levels": [{"charges": "+1/0", "above_valence_band_eV": null, "below_conduction_band_eV": null}]}, "structure": {"cell": {"a": 7.446, "b": 4.199, "c": 9.317, "beta": 107.5}, "sites": [["Sr", "2e", 0.1842, 0.25, 0.4029], ["Sr", "2e", 0.231, 0.25, 0.964], ["Ga", "2e", 0.5024, 0.25, 0.7344], ["Si", "2e", 0.68, 0.25, 0.3004], ["P", "2e", 0.823, 0.25, 0.8232]], "relaxed_in": "r²SCAN+rVV10", "starting_structure": "a calculated one from the Alexandria database"}, "ground_state": {"method": "r²SCAN+rVV10", "program": "our DFT code", "energy_above_hull_meV_per_atom": 102, "magnetic_order": "none"}, "notes_on_the_results": {"notes": ["VASP then ran HSE06 on three of the defect's structures and on the perfect cell, with the atoms held. Those are the states that were stable in r²SCAN or might become so, and the hybrid hasn't tested any other charge. The valence-band top is the perfect cell's highest level, moved by r²SCAN's step from its k-point to the true top, and the gap of 0.4 eV is HSE06's by our DFT code.", "A carrier that is widely spread in r²SCAN isn't shown to be localised in the hybrid. In so small a cell its exchange with itself and the size correction then make its level too deep, so that isn't settled.", "As the Fermi level rises through the gap, the defect's charge goes from +1 to 0. (+1/0) isn't settled, and came out 0.23 eV above the valence-band top and 0.21 eV below the conduction-band bottom. No negative state was found to be stable in the gap (though the crossing (0/−1) lies only 0.06 eV inside the conduction band).", "Counting from the valence-band top, the study from r²SCAN+rVV10's energies, in the same gap, has (+1/0) at 0.28 eV.", "At a charge of +1, it has 1 P at 2.41 Å and 2 Si at 2.58 Å, where Ga had 1 P at 2.28 Å and 2 Si at 2.47 Å. At a charge of 0, with one unpaired electron and 37% of the atoms' spin on one Sn, it has 1 P at 2.43 Å and 2 Si at 2.60 Å, where Ga had 1 P at 2.28 Å and 2 Si at 2.47 Å.", "At a charge of −1 the extra electrons spread widely from each of the search's usual starting structures that settled in PBEsol, whose conduction band lies too low. So four distorted starting structures were relaxed again at a k-point where that band lies 0.25 eV higher. None gave a settled structure with those electrons localised in the gap. A DX centre isn't ruled out.", "The remaining notes are on the crystal's structure and ground state.", "In r²SCAN+rVV10, a gap as narrow as this crystal's is often half the real one, or less."], "on_the_method": {"known_error": "Twenty donors' levels were 0.13 eV from measured ones on average, but the eight deeper than 0.1 eV were 0.3 off and the worst 1.2."}}, "run_times": {"this_property": ["Our DFT code, r²SCAN single point, 2 runs (10 atoms): 6 s (36 k-points) and 14 s (144 k-points) on 4 vCPUs (AMD EPYC).", "Our DFT code, r²SCAN single point with band energies (10 atoms, 90 k-points, bands at 157 k-points): 9 s on 16 vCPUs (AMD EPYC).", "Our DFT code, r²SCAN single point with band energies, 2 runs (10 atoms): 15 s (90 k-points, bands at 35 k-points) and 36 s (72 k-points, bands at 4 k-points) on 4 vCPUs.", "Our DFT code, HSE06 single point with band energies, 4 runs (10 atoms, 70 k-points): from 1.9 min (bands at 4 k-points) to 9.0 min (bands at 8 k-points) on 16 vCPUs, summing to 18 min.", "Our DFT code, r²SCAN DFPT Γ-point phonons, permittivity and Born charges with their ground state (10 atoms, 144 k-points, further k-points of its own for the field's response): 3.4 min on 16 vCPUs (AMD EPYC).", "pydefect, finite-size charge corrections, 12 runs: 2 to 3 s each on 4 vCPUs (AMD EPYC), summing to 26 s.", "Its runs, timed or not, include those on the perfect crystal, and the semilocal search for the defect's structures."]}}